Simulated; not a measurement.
{"formula": "Ca3Zn2Al9", "space_group": "Immm", "property": "plasma frequency and Fermi velocity", "method": {"name": "r²SCAN", "program": "The DFT code and BoltzTraP2 26.3.1", "known_error": "In our tests on 28 metals, its plasma frequencies missed the measured ones by 13% in the median and were mostly too high, most of all in the magnets Fe and FeSn, at 1.7 and 2.6 times the measured."}, "notes": ["BoltzTraP2 interpolated the bands from 7216 irreducible k-points. The sums over the Fermi surface are at 300 K, without spin–orbit coupling. The plasma frequency is Drude's, unscreened. All electrons are taken to have one mean free path λ, which isn't calculated. Correlations that make electrons heavier are left out."], "structure": {"cell": {"a": 4.354, "b": 10.136, "c": 12.519}, "sites": [["Ca", "2a", 0, 0, 0], ["Ca", "4i", 0, 0, 0.3082], ["Zn", "4h", 0, 0.1993, 0.5], ["Al", "2d", 0.5, 0, 0.5], ["Al", "8l", 0, 0.2799, 0.1377], ["Al", "8l", 0, 0.369, 0.3438]], "relaxed_in": "r²SCAN", "starting_structure": "a calculated one from the Alexandria database"}, "values": {"plasma_frequency_eV": 4.29, "rms_fermi_velocity_1e5_m_per_s": 6.76, "resistivity_times_mean_free_path_1e-16_ohm_m2": 19.0, "lowest_plasma_frequency_eV": 3.94, "highest_plasma_frequency_eV": 4.8, "resistivity_times_mean_free_path_along_best_axis_1e-16_ohm_m2": 15.4, "resistivity_times_mean_free_path_along_worst_axis_1e-16_ohm_m2": 22.6}, "ground_state": {"method": "r²SCAN", "program": "dft", "energy_above_hull_meV_per_atom": 64, "magnetic_order": "none"}, "notes_on_the_results": {"notes": ["The plasma frequency is 4.80 eV along a, 4.09 along b and 3.94 along c, with a root mean square of 4.29. On their own k-mesh, these sums have 0.30 states per eV and atom at the Fermi level.", "The resistivity times λ is 15.4 × 10⁻¹⁶ Ω m² along a, 20.6 along b and 22.6 along c, with a harmonic mean of 19.0."]}, "run_times": {"this_property": ["r²SCAN single point with band energies, 15 runs (14 atoms, 160 k-points): from 11 s (bands at 54 k-points) to 59 s (bands at 1,804 k-points) on 16 vCPUs (Intel Xeon), summing to 8.4 min.", "BoltzTraP2, band interpolation and Boltzmann transport, 5 runs (14 atoms, 6 bands): from 3 s (54 irreducible k-points) to 32 s (2,392 irreducible k-points) on 4 vCPUs (AMD EPYC), summing to 49 s.", "BoltzTraP2, band interpolation and Boltzmann transport (14 atoms, 6 bands, 7,216 irreducible k-points): 3.2 min on 32 vCPUs (AMD EPYC).", "Together these used 4.0 vCPU-hours."]}}